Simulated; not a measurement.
{"formula": "Au8GaGe2", "space_group": "P2/m", "property": "orbital make-up of the electronic states", "method": {"name": "r²SCAN, with Löwdin's projections of the states", "program": "our DFT code", "known_error": "In our tests on 61 crystals, our DFT code and VASP agreed within 0.05 eV on a centre and 1 point on a share nine times in ten, but another choice of orbitals often changes a share by 10 to 60% of itself, and typically moves a centre by 0.1 eV, or by 0.3 for an early metal's d and 0.7 for a metal's p."}, "notes": ["Our DFT code projects the states on free atoms' orbitals, made orthogonal by Löwdin's method, and our own script averages over energy, so counts and shares are approximate.", "A shell's centre is the mean energy of the middle 80% of its filled states, over all its element's atoms, and its marks are the means around their 10% and 90% points. Its count includes its share of the bonds, so a formally empty shell has one too.", "Energies are from the Fermi level, and states are counted down to −12 eV, or −17 for Ga 4s, Ga 4p, Ge 4s and Ge 4p. A shell may have gaps between its marks, so its centre is a mean and needn't be a level. Weight in a distant band can pull a mark far out, and the centre too.", "Densities of states are of both spins, and are converged to about 5%, except beside narrow peaks and in dips. Those at the Fermi level are averaged over about 0.1 eV, so beside a steep edge they take in its tail.", "The rest of the states lies in shells that aren't named, such as most elements' outer s, or in no orbital, as between the atoms. Most metals' empty p shells aren't projected on, so their neighbours' counts and shares take in part of that weight.", "These states are calculated without spin–orbit coupling, which would split Au 5d."], "values": {"filled_shells": {"Au 5d": {"electrons_per_atom": 9.7, "centre_eV": -4.74, "lower_mark_eV": -6.5, "upper_mark_eV": -3.0}, "Ga 4s": {"electrons_per_atom": 1.4, "centre_eV": -6.91, "lower_mark_eV": -9.4, "upper_mark_eV": -0.9}, "Ga 4p": {"electrons_per_atom": 2.5, "centre_eV": -4.51, "lower_mark_eV": -7.4, "upper_mark_eV": -0.7}, "Ge 4s": {"electrons_per_atom": 1.7, "centre_eV": -8.5, "lower_mark_eV": -10.9, "upper_mark_eV": -1.6}, "Ge 4p": {"electrons_per_atom": 2.8, "centre_eV": -4.06, "lower_mark_eV": -7.1, "upper_mark_eV": -0.7}}, "states_at_the_fermi_level_per_eV_per_atom": 0.32, "mean_states_per_eV_per_atom_in_ranges_from_the_fermi_level": {"−1.5 to 0 eV": 0.33, "−0.3 to 0 eV": 0.3, "0 to 0.3 eV": 0.31, "0 to 1.5 eV": 0.31}, "shares_at_the_fermi_level_percent": {"Ge 4p": 25, "Au 5d": 23, "Ga 4p": 11, "Ge 4s": 5, "Ga 4s": 4, "the rest": 31}, "states_at_the_fermi_level_per_eV_per_atom_of_its_element": {"Au 5d": 0.1, "Ga 4s": 0.14, "Ga 4p": 0.39, "Ge 4s": 0.091, "Ge 4p": 0.45}}, "structure": {"cell": {"a": 6.121, "b": 4.163, "c": 8.261, "beta": 105.61}, "sites": [["Au", "2m", 0.0887, 0, 0.6746], ["Au", "2m", 0.4336, 0, 0.1697], ["Au", "2n", 0.2183, 0.5, 0.3074], ["Au", "2n", 0.2382, 0.5, 0.9381], ["Ga", "1a", 0, 0, 0], ["Ge", "2n", 0.3337, 0.5, 0.626]], "relaxed_in": "r²SCAN", "starting_structure": "a calculated one from the Alexandria database"}, "ground_state": {"method": "r²SCAN", "program": "our DFT code", "energy_above_hull_meV_per_atom": 68, "magnetic_order": "none"}, "notes_on_the_results": {"notes": ["Within 1.5 eV of the Fermi level the density of states, per eV and atom and averaged over about 0.1 eV, is highest (0.39) at −1.05 eV. Within 1.5 eV of the Fermi level it is lowest (0.27) at +1.30 eV."]}, "run_times": {"this_property": ["Our DFT code, r²SCAN single point with density of states (11 atoms, 270 k-points, 1,584-point k-mesh for the density of states): 50 s on 16 vCPUs (AMD EPYC)."]}}